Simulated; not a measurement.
{"formula": "(NH4)2C6O8N6", "space_group": "C2/m", "property": "relaxed structure and formation energy", "method": {"name": "r²SCAN+rVV10", "program": "dft", "known_error": "On molecular and organic crystals with hydrogen in our tests, none with a Hubbard U, it put 14 formation energies 0.1 eV per atom below their measured enthalpies, and made volumes 5% too small, on average. Its competing phases and elements may have used any of our builds. Put on one zero, their energies agreed within 0.13 meV per atom in nine of ten, but about one magnetic run in fifty ended in another state."}, "notes": ["A learned potential took the relaxation's first steps, and DFT finished it. No distortion of lower symmetry was looked for, except any that an order of spins or orbitals brings, so the crystal may be unstable against one.", "The hull is built from a list of measured and predicted phases of these elements, in the same method. Most of those were relaxed by a learned potential and then loosely by DFT, which in a few left the potential's cell as it was.", "The formation energy leaves out zero-point energy, which matters with so much hydrogen, and in our tests those of compounds rich in N–H bonds lay 0.06 to 0.19 eV per atom below their measured enthalpies.", "The cohesive energy is relative to free atoms, and not to free molecules.", "An organic compound can lie far above the hull and still keep, since its bonds change only over high barriers.", "A label such as C1 counts that element's sites, in the structure's order.", "The formation energy is relative to graphite, H₂ molecules, O₂ molecules and N₂ molecules.", "Our list of phases has no other structure of this formula, so none was compared."], "caution": "Some of these results are doubtful; see the notes after them.", "structure": {"cell": {"a": 12.098, "b": 9.772, "c": 5.105, "beta": 114.48}, "sites": [["C", "4g", 0, 0.0731, 0], ["C", "8j", 0.0795, 0.1098, 0.8693], ["H", "4i", 0.2449, 0, 0.6521], ["H", "4i", 0.3958, 0, 0.7839], ["H", "8j", 0.1814, 0.413, 0.5162], ["O", "8j", 0.0586, 0.3424, 0.8246], ["O", "8j", 0.1845, 0.2421, 0.683], ["N", "4i", 0.1261, 0, 0.7958], ["N", "4i", 0.3189, 0, 0.598], ["N", "8j", 0.109, 0.2389, 0.7909]], "relaxed_in": "r²SCAN+rVV10", "before_relaxation": {"source": "a measured one from the Crystallography Open Database", "space_group": "C2/m", "cell": {"a": 12.194, "b": 9.882, "c": 5.213, "beta": 112.29}, "sites": [["C", "4g", 0, 0.0724, 0], ["C", "8j", 0.0785, 0.1082, 0.8675], ["H", "4i", 0.2534, 0, 0.6397], ["H", "4i", 0.3874, 0, 0.7656], ["H", "8j", 0.1773, 0.4232, 0.4999], ["O", "8j", 0.059, 0.3389, 0.8283], ["O", "8j", 0.1835, 0.242, 0.6845], ["N", "4i", 0.1249, 0, 0.792], ["N", "4i", 0.3216, 0, 0.601], ["N", "8j", 0.1087, 0.2367, 0.7915]]}}, "values": {"formation_energy_eV_per_atom": -0.226, "energy_above_hull_meV_per_atom": 527, "cohesive_energy_eV_per_atom": 4.43, "band_gap_eV": 1.13, "gap_is_direct": false, "least_direct_gap_eV": 1.41, "density_g_per_cm3": 1.94, "volume_Å3_per_atom": 9.15, "magnetic_order": "none", "dimensions_of_bonding": 0, "is_polar": false, "nearest_neighbours_Å": {"H–N": 1.02, "O–N": 1.23, "C–N": 1.34, "C–C": 1.43}, "neighbours": {"C1": "3 C at 1.43 Å", "C2": "2 N at 1.34 and 1.41 Å and 1 C at 1.43 Å", "H1": "1 N at 1.04 Å, facing 1 N at 1.87 Å (N–H···N 173°)", "H2": "1 N at 1.02 Å, facing 2 O at 2.40 Å (N–H···O 126°)", "H3": "1 N at 1.03 Å, facing 1 O at 1.87 Å (N–H···O 172°)", "O1 and O2": "1 N at 1.23 to 1.25 Å", "N1": "2 C at 1.34 Å (107° apart)", "N2": "4 H (1 at 1.02, 2 at 1.03 and 1 at 1.04 Å)", "N3": "2 O at 1.23 and 1.25 Å (122° apart) and 1 C at 1.41 Å"}, "lowest_mixture_of_other_formulas": [{"formula": "C3H3O3N3", "space_group": "C2/c", "share_of_atoms": 0.622, "formation_energy_eV_per_atom": -0.711, "structure_is_from": "the Materials Project"}, {"formula": "NH4HCO3", "space_group": "Pccn", "share_of_atoms": 0.222, "formation_energy_eV_per_atom": -0.965, "structure_is_from": "the Materials Project"}, {"formula": "N2", "space_group": "P4_2/mnm", "share_of_atoms": 0.089, "formation_energy_eV_per_atom": -0.047, "structure_is_from": "the Materials Project"}, {"formula": "CO2", "space_group": "Pa-3", "share_of_atoms": 0.067, "formation_energy_eV_per_atom": -1.384, "structure_is_from": "the Materials Project"}], "energy_above_that_mixture_meV_per_atom": 527}, "measured": ["Measured at 294 K: a = 12.194 Å, b = 9.882 Å, c = 5.213 Å and β = 112.29° (Butcher et al., Acta Crystallographica E, 2003; COD 2202846). The relaxed volume is 5.5% smaller. In the measured cell, the relaxed fractional coordinates put every atom but H within 0.04 Å of its measured place, and every H within 0.15 Å. A measured place of H is often rough, above all where it was found with X-rays, which hardly see H and put it too near the atom that it is bonded to.", "Measured: volume 9.69 Å³/atom (294 K, diffraction)."], "notes_on_the_results": {"notes": ["Its volume ends 5% smaller than in the measured structure from which it began. The calculation leaves out thermal and zero-point expansion.", "The strongest bonds, judged by their lengths, form separate C₆O₈N₆ and NH₄ groups, and the shortest contact between those is H–N at 1.87 Å. Between atoms other than H it is O–N at 2.82 Å.", "The relaxed crystal is itself among the listed phases, and the Materials Project or the COD lists a sample in its space group.", "No moments survive from a start with parallel spins.", "The band gap is indirect, from the zone-boundary point k = (1, 0, −0.5) to the zone-boundary point k = (1, 0, 0). The least direct gap lies at a point near k = (1.24, 0, −0.37). Here k is in the reciprocal axes of the conventional cell.", "In our tests on crystals of molecules, so narrow a gap in r²SCAN+rVV10 was typically 25 to 40% narrower than HSE06's, which may itself be too narrow."]}, "run_times": {"relaxation_and_ground_state": ["r²SCAN+rVV10 single point (30 atoms, 36 k-points, spin-polarised): 7 s on 16 vCPUs (AMD EPYC).", "r²SCAN+rVV10 relaxation, 2 runs (30 atoms): 9 s (144 k-points, 2 steps) and 16 s (36 k-points, 13 steps) on 16 vCPUs (AMD EPYC).", "r²SCAN+rVV10 single point with band energies, 3 runs (30 atoms, 36 k-points): from 7 s (bands at 108 k-points) to 7 s (bands at 17 k-points) on 16 vCPUs (AMD EPYC), summing to 21 s.", "Together these used 14 vCPU-minutes."]}}